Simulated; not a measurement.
{"formula": "SiC", "space_group": "R3m", "property": "self-trapping of a carrier as a small polaron", "of": {"carrier": "electron"}, "method": {"name": "r²SCAN supercell at one k-point, searched from several distortions in PBEsol, with the carrier's self-interaction avoided by taking its energy from an orbital of the distorted, neutral cell and its forces from a run with a twentieth of it", "program": "VASP 6.6.1, with our DFT code for the permittivities", "known_error": "In 34 cases in oxides and halides, of which only three were free holes, it agreed with measurement on whether a carrier traps itself."}, "notes": ["Only a few of the crystal's bonds and sites were distorted, so a trap elsewhere isn't ruled out.", "The remaining notes are on the crystal's structure and ground state.", "The gap in r²SCAN is typically 20 to 30% too narrow, by our tests."], "structure": {"cell": {"a": 3.078, "c": 68.004}, "sites": [["Si", "3a", 0, 0, 0], ["Si", "3a", 0, 0, 0.0741], ["Si", "3a", 0, 0, 0.1482], ["Si", "3a", 0, 0, 0.2223], ["Si", "3a", 0, 0, 0.2963], ["Si", "3a", 0, 0, 0.4445], ["Si", "3a", 0, 0, 0.5926], ["Si", "3a", 0, 0, 0.7037], ["Si", "3a", 0, 0, 0.8519], ["C", "3a", 0, 0, 0.0278], ["C", "3a", 0, 0, 0.1019], ["C", "3a", 0, 0, 0.1759], ["C", "3a", 0, 0, 0.25], ["C", "3a", 0, 0, 0.3241], ["C", "3a", 0, 0, 0.4723], ["C", "3a", 0, 0, 0.6205], ["C", "3a", 0, 0, 0.7316], ["C", "3a", 0, 0, 0.8797]], "relaxed_in": "r²SCAN", "starting_structure": "a measured one from the Crystallography Open Database"}, "values": {"trapping_energy_eV": 0.0}, "ground_state": {"method": "r²SCAN", "program": "our DFT code", "energy_above_hull_meV_per_atom": 0, "magnetic_order": "none"}, "notes_on_the_results": {"notes": ["The supercell has 162 atoms, and its images lie 9.2 Å apart. In that cell, at one mean-value k-point, away from Γ, VASP relaxed four starting distortions with PBEsol, in which none bound the electron, and then the likeliest of them with r²SCAN. In r²SCAN, at that k-point, the undistorted cell's lowest empty orbital is 55% on C and 45% on Si, counting only what lies within spheres about the atoms, which would miss much of it if it is s-like.", "No self-trapped electron was found. From the likeliest starting structure it spread too far to count as localised in both functionals, even when the forces that it exerts on the atoms were artificially increased. So the trapping energy is given as 0. A large polaron, wider than the cell, isn't ruled out.", "A starting distortion around a single atom was calculated for Si, and for no other element. A lower state may have been missed, since the starting structures covered three of the nine sites of Si."]}, "run_times": {"this_property": ["Our DFT code, r²SCAN single point (18 atoms, 64 k-points): 4 s on 4 vCPUs (Intel Xeon 6975P-C).", "Our DFT code, r²SCAN DFPT Γ-point phonons, permittivity and Born charges with their ground state (18 atoms, 64 k-points, further k-points of its own for the field's response): 91 s on 4 vCPUs (Intel Xeon 6975P-C)."]}}